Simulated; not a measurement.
{"formula": "BaZnGa", "space_group": "P-6m2", "property": "orbital make-up of the electronic states", "method": {"name": "r²SCAN, with Löwdin's projections of the states", "program": "our DFT code", "known_error": "In our tests on 61 crystals, our DFT code and VASP agreed within 0.05 eV on a centre and 1 point on a share nine times in ten, but another choice of orbitals often changes a share by 10 to 60% of itself, and typically moves a centre by 0.1 eV, or by 0.3 for an early metal's d and 0.7 for a metal's p."}, "notes": ["Our DFT code projects the states on free atoms' orbitals, made orthogonal by Löwdin's method, and our own script averages over energy, so counts and shares are approximate.", "A shell's centre is the mean energy of the middle 80% of its filled states, over all its element's atoms, and its marks are the means around their 10% and 90% points. Its count includes its share of the bonds, so a formally empty shell has one too.", "In our tests against measurement (in arXiv:1505.05245 and arXiv:2007.11150), r²SCAN put the d states of Zn and Cd 1.6 to 3.2 eV too high.", "Energies are from the Fermi level, and states are counted down to −17 eV. A shell may have gaps between its marks, so its centre is a mean and needn't be a level. Weight in a distant band can pull a mark far out, and the centre too.", "Densities of states are of both spins, and are converged to about 5%, except beside narrow peaks and in dips. Those at the Fermi level are averaged over about 0.1 eV, so beside a steep edge they take in its tail.", "The rest of the states lies in shells that aren't named, such as most elements' outer s, or in no orbital, as between the atoms. Most metals' empty p shells aren't projected on, so their neighbours' counts and shares take in part of that weight.", "The empty d shell of Ba is projected on for the shares, and not for the counts.", "The d shell of Ba is wide enough to take in part of the neighbours' states, so its weight at the Fermi level can be too high.", "These states are calculated without spin–orbit coupling, which would split Ba 5p."], "caution": "The crystal's structure or ground state is in some doubt; see the notes after the results.", "structure": {"cell": {"a": 4.399, "c": 5.129}, "sites": [["Ba", "1a", 0, 0, 0], ["Zn", "1d", "1/3", "2/3", 0.5], ["Ga", "1f", "2/3", "1/3", 0.5]], "relaxed_in": "r²SCAN", "starting_structure": "a calculated one from the Alexandria database"}, "values": {"filled_shells": {"Ba 5p": {"electrons_per_atom": 6.0, "centre_eV": -13.71, "lower_mark_eV": -14.0, "upper_mark_eV": -13.6}, "Zn 3d": {"electrons_per_atom": 10.0, "centre_eV": -7.18, "lower_mark_eV": -7.5, "upper_mark_eV": -7.0}, "Ga 4s": {"electrons_per_atom": 1.7, "centre_eV": -5.79, "lower_mark_eV": -7.7, "upper_mark_eV": -2.3}, "Ga 4p": {"electrons_per_atom": 3.3, "centre_eV": -1.39, "lower_mark_eV": -5.2, "upper_mark_eV": -0.2}}, "states_at_the_fermi_level_per_eV_per_atom": 0.71, "mean_states_per_eV_per_atom_in_ranges_from_the_fermi_level": {"−1.5 to 0 eV": 0.68, "−0.3 to 0 eV": 0.98, "0 to 0.3 eV": 0.53, "0 to 1.5 eV": 0.58}, "shares_at_the_fermi_level_percent": {"Ga 4p": 56, "Ba 5d": 30, "Ga 4s": 1, "Zn 3d": 1, "the rest": 12}, "states_at_the_fermi_level_per_eV_per_atom_of_its_element": {"Ba 5d": 0.64, "Zn 3d": 0.016, "Ga 4s": 0.029, "Ga 4p": 1.19}}, "ground_state": {"method": "r²SCAN", "program": "our DFT code", "energy_above_hull_meV_per_atom": 46, "magnetic_order": "ferromagnetic", "kind_of_order_is_decided_in_this_method": false}, "notes_on_the_results": {"notes": ["Within 1.5 eV of the Fermi level the density of states, per eV and atom and averaged over about 0.1 eV, is highest (1.10) at −0.30 eV. It stays above half of that from −1.13 to +0.13 eV. Within 1.5 eV of the Fermi level it is lowest (0.26) at the lower end of that range.", "The remaining notes are on the crystal's structure and ground state.", "The magnetic order is undecided, since no order with opposed spins was tried. DFT often gives a metal weak moments that the real one lacks, so this one's may not be real."]}, "run_times": {"this_property": ["Our DFT code, r²SCAN single point with density of states, 2 runs (3 atoms, 567 k-points, 3,757-point k-mesh for the density of states, spin-polarised): 85 to 86 s each on 4 vCPUs (Intel Xeon).", "Of these, the runs added for the analysis of the shells (methods run: r²SCAN) used 5.7 vCPU-minutes.", "Of these, the runs added for the analysis of the Fermi level (methods run: r²SCAN) used 5.7 vCPU-minutes.", "A calculation may also rest on runs that weren't added for it."]}}